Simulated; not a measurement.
{"formula": "Ba3Nb2O8", "space_group": "R-3m", "property": "electronic permittivity and Born charges", "method": {"name": "HSE06 perturbation theory, with the ions held, on the structure from r²SCAN", "program": "dft", "known_error": "In our tests of HSE06 on 19 crystals without moments, the electronic permittivity was typically 2% from the measured one, and at worst 35% too low."}, "notes": ["The indices and the reflectance, at normal incidence, hold well below the gap and above the vibrations, and the polarisability is by Clausius and Mossotti's relation. A single permittivity is a mean over directions, and the single index and the reflectance follow from the mean electronic permittivity. The principal indices are listed lowest first, and the birefringence is their spread.", "Tensors have x along a and y in the plane of a and b, and a Born tensor is that of the atom at its site's listed position, with a row for each direction of the field. An element's sites are numbered in the structure's order.", "The remaining notes are on the crystal's structure and ground state.", "In a wide-gap oxide of Ti, V, Nb, Ta, Mo or W, the gap in r²SCAN is typically 0 to 15% below the measured edge of absorption, by our tests."], "caution": "Some of these results are doubtful; see the notes after them.", "values": {"electronic_permittivity": 3.42, "refractive_index": 1.85, "principal_refractive_indices": [1.837, 1.837, 1.87], "birefringence": 0.033, "reflectance_below_the_gap": 0.089, "electronic_polarisability_Å3_per_formula_unit": 24.1, "electronic_permittivity_tensor": [[3.37, 0, 0], [0, 3.37, 0], [0, 0, 3.5]], "born_charges_e": [{"site": "Ba1", "mean": 2.74, "tensor": [[2.78, 0, 0], [0, 2.78, 0], [0, 0, 2.66]]}, {"site": "Ba2", "mean": 2.98, "tensor": [[2.68, 0, 0], [0, 2.68, 0], [0, 0, 3.59]]}, {"site": "Nb", "mean": 3.98, "tensor": [[3.92, 0, 0], [0, 3.92, 0], [0, 0, 4.11]]}, {"site": "O1", "mean": -2.01, "tensor": [[-1.16, 0, 0], [0, -1.16, 0], [0, 0, -3.71]]}, {"site": "O2", "mean": -2.11, "tensor": [[-2.73, 0.79, 0.55], [0.79, -1.82, -0.32], [0.58, -0.34, -1.77]]}]}, "structure": {"cell": {"a": 6.062, "c": 21.362}, "sites": [["Ba", "3a", 0, 0, 0], ["Ba", "6c", 0, 0, 0.1993], ["Nb", "6c", 0, 0, 0.4056], ["O", "6c", 0, 0, 0.3196], ["O", "18h", 0.1663, 0.8337, 0.5655]], "relaxed_in": "r²SCAN", "starting_structure": "a measured one from the Crystallography Open Database"}, "ground_state": {"method": "r²SCAN", "program": "dft", "energy_above_hull_meV_per_atom": 24, "magnetic_order": "none"}, "notes_on_the_results": {"notes": ["The structure's stability wasn't tested in HSE06. In r²SCAN a vibration at Γ is imaginary, at 47i cm⁻¹."]}, "run_times": {"this_property": ["HSE06 single point (13 atoms, 16 k-points): 15 s on 16 vCPUs (AMD EPYC).", "HSE06 DFPT permittivity and Born charges with their ground state (13 atoms, 16 k-points): 63 s on 16 vCPUs (AMD EPYC).", "Together these used 21 vCPU-minutes."]}}